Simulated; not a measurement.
{"formula": "KMo(SO4)2", "space_group": "P-3", "property": "relaxed structure and formation energy", "method": {"name": "r²SCAN+U (U = 2.7 eV on Mo)", "program": "dft", "known_error": "On oxides and halides with a U in our tests, it missed measured formation enthalpies by 0.03 eV per atom and volumes by 1% on average. Its competing phases and elements may have used any of our builds. Put on one zero, their energies agreed within 0.13 meV per atom in nine of ten, but about one magnetic run in fifty ended in another state."}, "notes": ["The hull is built from a list of measured and predicted phases of these elements, in the same method. Most of those were relaxed by a learned potential and then loosely by DFT, which in a few left the potential's cell as it was.", "The energies of the metals with a U, and of O₂, F₂ and Cl₂, each have a shift that is fitted to measured formation enthalpies.", "A label such as O1 counts that element's sites, in the structure's order.", "The formation energy is relative to bcc K, Mo's fitted energy, orthorhombic S₈ and O₂'s fitted energy.", "Our list of phases has no other structure of this formula, so none was compared.", "The gap in r²SCAN+U may be too narrow, but a U on Mo or W can also open a gap in a crystal that is really a metal.", "r²SCAN+U can choose the wrong magnetic order, or give one to a crystal that really has none."], "caution": "Some of these results are doubtful; see the notes after them.", "structure": {"cell": {"a": 4.876, "c": 8.154}, "sites": [["K", "1a", 0, 0, 0], ["Mo", "1b", 0, 0, 0.5], ["S", "2d", "1/3", "2/3", 0.2771], ["O", "2d", "1/3", "2/3", 0.0995], ["O", "6g", 0.0603, 0.3672, 0.3395]], "relaxed_in": "r²SCAN+U (U = 2.7 eV on Mo)", "before_relaxation": {"source": "a calculated one from the Alexandria database", "space_group": "P-3", "cell": {"a": 4.979, "c": 8.395}, "sites": [["K", "1a", 0, 0, 0], ["Mo", "1b", 0, 0, 0.5], ["S", "2d", "1/3", "2/3", 0.2809], ["O", "2d", "1/3", "2/3", 0.1071], ["O", "6g", 0.0684, 0.3681, 0.3416]]}}, "values": {"formation_energy_eV_per_atom": -1.859, "energy_above_hull_meV_per_atom": 0, "band_gap_eV": 4.35, "gap_is_direct": false, "least_direct_gap_eV": 4.59, "density_g_per_cm3": 3.24, "volume_Å3_per_atom": 13.99, "magnetic_order": "ferromagnetic", "kind_of_order_is_decided_in_this_method": false, "net_moment_μB_per_formula_unit": 3.0, "dimensions_of_bonding": 3, "is_polar": false, "nearest_neighbours_Å": {"S–O": 1.45, "Mo–O": 2.12, "K–O": 2.93}, "neighbours": {"K": "12 O (6 at 2.93 and 6 at 3.23 Å)", "Mo": "6 O at 2.12 Å [MoO₆ octahedron, angles 86 to 94°]", "S": "4 O (1 at 1.45 and 3 at 1.49 Å)", "O1": "1 S at 1.45 Å and 3 K at 2.93 Å", "O2": "1 S at 1.49 Å, 1 Mo at 2.12 Å (S–O–Mo 136°) and 1 K at 3.23 Å"}, "shortest_distances_of_other_pairs_Å": {"K–S": 3.61}, "lowest_mixture_of_other_formulas": [{"formula": "MoO(SO4)", "space_group": "P-1", "share_of_atoms": 0.486, "formation_energy_eV_per_atom": -1.719, "structure_is_from": "Alexandria"}, {"formula": "K2S2O7", "space_group": "C2/c", "share_of_atoms": 0.458, "formation_energy_eV_per_atom": -1.902, "structure_is_from": "the Materials Project"}, {"formula": "MoO2", "space_group": "P4_2/mnm", "share_of_atoms": 0.042, "formation_energy_eV_per_atom": -2.052, "structure_is_from": "the Materials Project"}, {"formula": "S", "share_of_atoms": 0.014}], "energy_above_that_mixture_meV_per_atom": -66}, "notes_on_the_results": {"notes": ["DFT reaches this structure both by itself and after a learned potential has taken the relaxation's first steps. No distortion of lower symmetry was looked for, except any that an order of spins or orbitals brings, so the crystal may be unstable against one.", "Through its 6 O, Mo shares corners with 6 S. Through its 4 O, S shares corners with 3 Mo. That count leaves out K.", "The magnetic order is undecided, since the lowest states are too close to rank with confidence.", "Occupations of the d shells' natural orbitals, out of 1 for each spin, with U = 2.7 eV on Mo: Mo, majority 0.98 × 3, 0.26 × 2 and minority 0.23 × 2, 0.10, 0.07 × 2.", "The band gap runs from the top of the valence bands at a point near k = (0.51, −0.36, 0.4) in the majority spin to the bottom of the conduction bands at M in the other. The least direct gap within one spin lies at a point near k = (0.24, 0.11, 0.4). Here k is in the reciprocal axes of the conventional cell."]}, "run_times": {"relaxation_and_ground_state": ["The learned potential PET-MAD, first guess at the structure, which DFT may not use (12 atoms): 14 s on 4 vCPUs (Intel Xeon).", "r²SCAN+U single point, 6 runs (spin-polarised): from 8 s (12 atoms, 75 k-points) to 15 s (24 atoms, 36 k-points, light settings) on 4 vCPUs, summing to 65 s.", "r²SCAN+U single point, 7 runs (spin-polarised): from 10 s (12 atoms, 288 k-points) to 65 s (48 atoms, 128 k-points) on 16 vCPUs, summing to 2.6 min.", "r²SCAN+U relaxation (12 atoms, 75 k-points, spin-polarised, 8 steps): 22 s on 16 vCPUs (Intel Xeon).", "r²SCAN+U relaxation (12 atoms, 36 k-points, spin-polarised, 7 steps): 18 s on 4 vCPUs (Intel Xeon).", "r²SCAN+U single point (12 atoms, 75 k-points, light settings): 7 s on 4 vCPUs (Intel Xeon).", "r²SCAN+U single point with band energies, 2 runs (12 atoms, 8×8×8 k-mesh, spin-polarised): 14 s (bands at 97 k-points) and 20 s (bands at 82 k-points) on 16 vCPUs (AMD EPYC).", "Together these used 64 vCPU-minutes."]}}